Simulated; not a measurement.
{"formula": "Li4SrSb2", "space_group": "R-3m", "property": "effective masses", "method": {"name": "r²SCAN without spin–orbit coupling or phonons, as the bare bands' conductivity masses, averaged over each edge's carriers at 300 K", "program": "The DFT code and BoltzTraP2 26.3.1", "known_error": "In our tests against HSE06 with spin–orbit coupling, r²SCAN's mean masses were 8% off for the electrons of 12 semiconductors and 13% off for the holes of nine, which were mostly too light."}, "notes": ["A carrier's mass is the harmonic mean over directions.", "The distance to the next band is the least at one k-point, among the states within 0.1 eV of the edge.", "Spin–orbit coupling on its heavy atoms can change the masses markedly.", "Spin–orbit coupling splits a degenerate valence top, and can make the holes' density-of-states mass lighter.", "Coordinates of k are in the reciprocal axes of the conventional cell.", "The remaining notes are on the crystal's structure and ground state.", "With spin–orbit coupling a gap in r²SCAN is usually too narrow, so it needn't be nearer the real one than the gap without."], "caution": "The crystal's structure or ground state is in some doubt; see the notes after the results.", "structure": {"cell": {"a": 4.714, "c": 25.383}, "sites": [["Li", "6c", 0, 0, 0.1364], ["Li", "6c", 0, 0, 0.4284], ["Sr", "3a", 0, 0, 0], ["Sb", "6c", 0, 0, 0.2479]], "relaxed_in": "r²SCAN", "starting_structure": "a calculated one, made by putting other elements into a structure from the Materials Project or the Crystallography Open Database and relaxing it with the learned potential PET-OMat"}, "values": {"electron_mass_mₑ": 0.4, "electron_masses_by_direction_mₑ": {"in the ab plane": 0.51, "along c": 0.28}, "electron_density_of_states_mass_mₑ": 1.2, "effective_density_of_conduction_states_at_300_K_per_cm3": 3.4e+19, "conduction_bottom_at": "zone-boundary point k = (0, 0.5, 1)", "distance_to_the_next_conduction_band_eV": 0.88, "hole_mass_mₑ": 0.44, "hole_masses_by_direction_mₑ": {"in the ab plane": 0.33, "along c": 1.4}, "hole_density_of_states_mass_mₑ": 0.96, "effective_density_of_valence_states_at_300_K_per_cm3": 2.3e+19, "valence_top_at": "Γ", "distance_to_the_next_valence_band_eV": 0.0}, "ground_state": {"method": "r²SCAN", "program": "dft", "energy_above_hull_meV_per_atom": 0, "magnetic_order": "none"}, "notes_on_the_results": {"notes": ["Two bands meet at the valence top, to within 5 meV.", "The remaining notes are on the crystal's structure and ground state.", "Without spin–orbit coupling, a narrow gap in r²SCAN of a compound of Sb, Te, Hg or Tl can be too wide as well as too narrow."]}, "run_times": {"this_property": ["r²SCAN single point with band energies, 3 runs (7 atoms, 64 k-points): from 4 s (bands at 1 k-point) to 22 s (bands at 204 k-points) on 4 vCPUs (Intel Xeon), summing to 37 s.", "r²SCAN single point with band energies, 4 runs (7 atoms, 64 k-points): from 8 s (bands at 250 k-points) to 11 s (bands at 320 k-points) on 16 vCPUs (Intel Xeon), summing to 36 s.", "BoltzTraP2, band interpolation and Boltzmann transport (7 atoms, 5 bands, 713 irreducible k-points): 24 s on 4 vCPUs (Intel Xeon).", "Together these used 14 vCPU-minutes."]}}